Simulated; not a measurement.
{"material": "amorphous Ge₄₃Si₂₁S₃₆", "nominal_atomic_percent": {"Ge": 43.0, "S": 36.0, "Si": 21.0}, "how_its_cells_were_made": "A learned potential (a NEP) cooled 6 melts of about 100 atoms (starting temperature 1200 K) at 0.7 K/ps, under 0.3 GPa, and another, PET-MAD, annealed them. VASP, in r²SCAN+rVV10 without spin, then relaxed each glass's atoms and volume at 0 K. The melts were cooled under a load, which was chosen to bring six trial glasses near their measured densities. So fast a quench leaves more disorder than a real glass has, and the composition may really crystallise or unmix.", "cell": "Number 2 of 6. One cell's values scatter about the glass's.", "atoms_in_the_cell": {"Ge": 43, "S": 36, "Si": 21}, "structure": {"method": "A learned potential's quench, last relaxed in r²SCAN+rVV10 by our DFT code.", "cubic_cell_side_angstrom": 13.161, "positions_angstrom": {"Ge": [[11.63, 12.08, 5.69], [6.85, 6.39, 11.13], [3.36, 11.23, 3.34], [12.68, 9.99, 6.52], [8.07, 0.83, 4.49], [1.13, 2.17, 9.48], [6.99, 2.77, 5.61], [12.84, 5.03, 4.17], [11.44, 4.65, 7.8], [2.28, 7.67, 4.94], [1.47, 5.54, 5.73], [8.89, 1.76, 2.3], [0.23, 6.96, 0.95], [0.38, 9.05, 4.38], [3.53, 4.53, 6.68], [2.82, 8.03, 10.42], [0.25, 1.44, 11.74], [12.4, 7.21, 3.17], [1.07, 10.02, 0.71], [11.9, 2.42, 8.61], [1.15, 6.08, 9.97], [4.49, 2.46, 5.63], [2.64, 4.2, 9.07], [11.36, 7.96, 7.26], [8.75, 7.25, 6.65], [13.09, 3.3, 2.48], [9.53, 1.81, 9.01], [4.0, 9.98, 7.75], [1.59, 10.77, 7.85], [4.44, 8.23, 6.01], [1.14, 1.51, 3.72], [12.17, 1.18, 6.56], [4.71, 9.15, 3.66], [12.83, 12.66, 3.54], [5.71, 11.75, 7.32], [7.37, 10.47, 5.87], [9.1, 12.28, 6.0], [12.23, 8.87, 12.72], [9.08, 5.28, 8.34], [0.11, 6.33, 7.68], [5.71, 6.04, 6.6], [2.1, 0.11, 8.37], [4.03, 0.34, 6.79]], "S": [[2.18, 4.24, 12.49], [7.62, 3.63, 2.1], [10.93, 9.83, 1.32], [9.09, 12.59, 12.46], [1.38, 1.16, 0.62], [7.1, 12.43, 9.39], [4.6, 9.27, 9.78], [6.47, 12.46, 3.77], [10.7, 2.14, 5.08], [7.53, 2.53, 12.21], [3.41, 7.38, 2.83], [9.53, 5.37, 4.57], [8.33, 9.55, 11.28], [5.39, 4.8, 11.87], [3.69, 7.81, 12.55], [10.5, 11.41, 9.18], [2.69, 11.27, 12.96], [10.9, 8.11, 9.55], [2.88, 12.0, 5.43], [6.39, 6.17, 3.69], [11.85, 4.62, 12.4], [5.72, 11.45, 12.42], [12.97, 12.46, 11.23], [11.53, 13.04, 1.74], [5.56, 6.19, 9.05], [8.93, 6.91, 1.3], [1.13, 9.85, 10.03], [7.92, 9.19, 7.93], [3.69, 3.47, 2.2], [1.01, 2.02, 5.94], [4.51, 1.67, 12.4], [6.27, 9.13, 2.0], [3.32, 12.69, 10.18], [9.04, 4.98, 10.66], [6.05, 2.67, 8.97], [9.04, 8.75, 3.99]], "Si": [[9.05, 12.76, 8.39], [7.87, 3.21, 7.85], [2.96, 2.57, 0.4], [10.36, 8.13, 2.38], [11.19, 2.0, 1.66], [7.58, 11.53, 11.4], [5.58, 0.16, 0.38], [11.08, 4.2, 5.5], [9.42, 9.59, 9.43], [4.75, 13.05, 2.6], [3.57, 1.76, 3.49], [7.67, 4.45, 4.04], [1.02, 10.8, 2.92], [11.31, 2.56, 12.48], [1.78, 11.63, 11.14], [7.85, 0.85, 0.32], [2.3, 8.01, 1.0], [7.62, 7.69, 2.77], [0.4, 4.66, 0.53], [4.95, 4.3, 9.86], [9.33, 2.81, 11.15]]}}, "density": {"method": "The volume that VASP's r²SCAN+rVV10 gave after the learned potential's quench.", "known_error": "It was about 4% under the measured density in 32 chalcogenide glasses and films.", "g_per_cm3": 3.55}, "thermal_conductivity": {"method": "Calculated by the harmonic theory of Allen and Feldman, in r²SCAN+rVV10 without spin, by our plane-wave PAW DFT code. That relaxed the cell's atoms again at its volume, to 0.003 eV/Å, and found its force constants by perturbation theory, at 300 eV and Γ. They were interpolated to 4×4×4 wavevectors. The long-ranged forces of the Born charges are left out in this cell, and the levels there are smeared by 0.05 eV. A mode's diffusivity sums its couplings to the others by the heat flux, and we gave that sum's delta function a Gaussian's standard deviation of 0.67 meV, which is four spacings of the lower half of the modes. The modes have Bose–Einstein statistics, and the structure is frozen at every temperature. Anharmonicity, the long free paths of sound waves, any electrons' heat and a film's interfaces are left out.", "known_error": "It usually reads low, and it failed its check on changes. For about 35 chalcogenide glasses and films at room temperature, it gave a median of about 0.75 of the measured value, and 0.6 to 1.15 for eight in ten. Most bulk selenides read about 0.7, as did Ge₂Sb₂Te₅, the best-measured film, while one laboratory's films and two Te-rich glasses mostly read high. It followed the changes among bulk Ge–Ga–Se glasses, but among like tellurides it did worse than assuming none. Other temperatures are unchecked, and many such glasses soften or crystallise below 600 K.", "at_300_k_w_per_m_k": 0.308, "along_x_y_and_z_at_300_k_w_per_m_k": [0.318, 0.314, 0.292], "by_temperature_w_per_m_k": {"100 K": 0.247, "150 K": 0.28, "200 K": 0.295, "250 K": 0.303, "300 K": 0.308, "400 K": 0.313, "500 K": 0.315, "600 K": 0.317}, "notes_on_the_results": {"cautions": ["Its response to a field was very uneven, or off by over 10% by the program's estimate, so it was run again without the field."]}}, "run_times": ["r²SCAN+rVV10 relaxation, perturbation theory with a field and Allen–Feldman sums in our DFT code (100 atoms): 436 s on 16 vCPUs (AMD EPYC).", "r²SCAN+rVV10 relaxation, perturbation theory and Allen–Feldman sums in our DFT code (100 atoms): 420 s on 16 vCPUs (AMD EPYC)."]}